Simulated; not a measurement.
{"formula": "LaPmPdSe3", "space_group": "P2_1/m", "property": "relaxed structure and formation energy", "method": {"name": "r²SCAN+rVV10", "program": "our DFT code"}, "notes": ["A learned potential took the relaxation's first steps, and DFT finished it. No distortion of lower symmetry was looked for, except any that an order of spins or orbitals brings, so the crystal may be unstable against one.", "The hull is built from a list of measured and predicted phases of these elements, in the same method. Most of those were relaxed by a learned potential and then loosely by DFT, which in a few left the potential's cell as it was.", "The density takes Pm's mass number as 145.", "A label such as Se1 counts that element's sites, in the structure's order.", "Our list of phases has no other structure of this formula, so none was compared.", "Pm is calculated as trivalent, with its 4f electrons held in the core, so their moment and levels are left out. Its PAW file is pslibrary's, regenerated with an added f projector that was set by agreement with VASP.", "Holding 4f in the core leaves false steps in formation energy from one lanthanide to the next. The energy above the hull mostly cancels these steps. A frozen 4f shell overstates the lanthanides' contraction. In our r²SCAN tests against measured cells, insulators' volumes were typically 2% too large with Pr or Nd and 1 to 2% too small with Dy to Tm, against 0.5% too large with Y, La or Lu.", "Promethium has no stable isotope, so this crystal is radioactive."], "caution": "Some of these results are doubtful; see the notes after them.", "values": {"formation_energy_eV_per_atom": -1.871, "energy_above_hull_meV_per_atom": 46, "band_gap_eV": 0.0, "states_at_fermi_level_per_eV_per_atom": 0.02, "unenhanced_sommerfeld_coefficient_mJ_per_K2_per_mol_of_atoms": 0.05, "density_g_per_cm3": 6.89, "volume_Å3_per_atom": 25.18, "magnetic_order_without_4f_moments": "none", "dimensions_of_bonding": 3, "is_polar": false, "nearest_neighbours_Å": {"Pd–Se": 2.56, "Pm–Se": 2.83, "La–Se": 2.99}, "neighbours": {"La": "7 Se at 2.99 to 3.44 Å and 1 Pd at 3.36 Å", "Pm": "6 Se at 2.83 to 3.01 Å and 2 Pd at 3.18 Å [PmSe₆ octahedron, angles 82 to 101°]", "Pd": "4 Se (1 at 2.56, 2 at 2.68 and 1 at 2.80 Å), 2 Pd at 2.89 Å, 2 Pm at 3.18 Å and 1 La at 3.36 Å [PdSe₄ tetrahedron, angles 93 to 116°]", "Se1": "1 Pd at 2.56 Å, 2 Pm at 2.93 Å and 3 La (2 at 3.07 and 1 at 3.44 Å)", "Se2": "3 Pm (2 at 2.96 and 1 at 3.01 Å) and 2 La at 3.09 Å", "Se3": "3 Pd (2 at 2.68 and 1 at 2.80 Å), 1 Pm at 2.83 Å and 2 La at 2.99 Å"}, "lowest_mixture_of_other_formulas": [{"formula": "LaPmSe3", "space_group": "Pnma", "share_of_atoms": 0.833, "formation_energy_eV_per_atom": -2.3, "structure_is_from": "Alexandria"}, {"formula": "Pd", "share_of_atoms": 0.167}], "energy_above_that_mixture_meV_per_atom": 46}, "structure": {"cell": {"a": 8.284, "b": 4.088, "c": 9.169, "beta": 103.29}, "sites": [["La", "2e", 0.1868, 0.25, 0.2581], ["Pm", "2e", 0.6816, 0.25, 0.1804], ["Pd", "2e", 0.0927, 0.25, 0.5956], ["Se", "2e", 0.0847, 0.25, 0.8729], ["Se", "2e", 0.5815, 0.25, 0.843], ["Se", "2e", 0.7462, 0.25, 0.4972]], "relaxed_in": "r²SCAN+rVV10", "before_relaxation": {"source": "a calculated one from the Alexandria database", "space_group": "P2_1/m", "cell": {"a": 8.329, "b": 4.105, "c": 9.267, "beta": 102.47}, "sites": [["La", "2e", 0.1829, 0.25, 0.2605], ["Pm", "2e", 0.6794, 0.25, 0.1798], ["Pd", "2e", 0.0941, 0.25, 0.5965], ["Se", "2e", 0.0842, 0.25, 0.8721], ["Se", "2e", 0.5848, 0.25, 0.8435], ["Se", "2e", 0.7474, 0.25, 0.4958]]}}, "notes_on_the_results": {"notes": ["The states at the Fermi level are averaged over about 0.1 eV. Its bands overlap so little that this average may be what gives it most of them, so they and the Sommerfeld coefficient are only rough.", "Through its 7 Se, La shares faces with 2 La, edges with 2 La, 4 Pm and 3 Pd, and corners with 6 Pm and 3 Pd. Through its 6 Se, Pm shares edges with 4 La, 4 Pm and 2 Pd, and corners with 6 La and 1 Pd. Through its 4 Se, Pd shares edges with 3 La, 2 Pm and 2 Pd, and corners with 3 La, 1 Pm and 2 Pd (Pd–Se–Pd 99°).", "The formation energy is relative to double hcp La, double hcp Pm, fcc Pd (ferromagnetic in r²SCAN+rVV10, unlike the real metal; the moments lower that metal by about 10 meV per Pd atom) and trigonal Se.", "No lower state came from starting with parallel spins.", "Any gap is under 0.05 eV, as the valence and conduction bands touch or nearly do.", "Its bands, in r²SCAN+rVV10, touch or overlap only slightly, and that functional can close a real gap."], "on_the_method": {"known_error": "On compounds with a large volume per atom in our tests, it missed measured formation enthalpies by 0.06 eV per atom and volumes by 1.7% on average. Its competing phases and elements may have used any of our builds. Put on one zero, their energies agreed within 0.13 meV per atom in nine of ten, but about one magnetic run in fifty ended in another state."}}, "run_times": {"relaxation_and_ground_state": ["The learned potential PET-OMat, first guess at the structure, which DFT may not use (12 atoms): 6 s on 4 vCPUs (AMD EPYC).", "Our DFT code, r²SCAN+rVV10 single point, 2 runs (12 atoms): 24 s (36 k-points, spin-polarised) and 32 s (100 k-points, light settings) on 4 vCPUs.", "Our DFT code, r²SCAN+rVV10 single point, 3 runs (12 atoms): from 12 s (100 k-points, spin-polarised, light settings) to 20 s (294 k-points) on 16 vCPUs (Intel Xeon), summing to 51 s.", "Our DFT code, r²SCAN+rVV10 relaxation (12 atoms, 144 k-points, 5 steps): 10 s on 16 vCPUs (AMD EPYC).", "Our DFT code, r²SCAN+rVV10 single point with band energies, 2 runs (12 atoms, 80 k-points): 9 s (bands at 20 k-points) and 29 s (bands at 147 k-points) on 16 vCPUs (Intel Xeon).", "Together these used 31 vCPU-minutes."]}}